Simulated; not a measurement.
{"formula": "GaIrO4", "space_group": "I4_1md", "property": "magnetic ground state among collinear orders", "method": {"name": "r²SCAN", "program": "The DFT code, and the DFT code for spin–orbit coupling, in r²SCAN's locally collinear form", "known_error": "On oxides and halides that come out as metals without a U in our tests, it told rightly whether a magnet has a net moment or is an antiferromagnet in 25 of 44, and gave moments to 32 of 38 that have no magnetic order. Its competing phases and elements may have used one too. Put on one zero, their energies agreed within 0.13 meV per atom in nine of ten, but about one magnetic run in fifty ended in another state."}, "notes": ["The moments are spins alone, and a site's is that within a sphere whose radius is about 0.4 of its atom's shortest bond. That holds only a third to three quarters of a 4d or 5d ion's spin.", "A label such as O1 counts that element's sites, in the structure's order.", "The values with spin–orbit coupling rest on a further run, with no atom moved and the spins started along c. All the others leave it out.", "Without a U, r²SCAN can turn an insulating oxide or halide with moments into a metal.", "The magnetic orders were compared without spin–orbit coupling, which is strong on Ir, and can change which is lowest.", "r²SCAN can give a metal moments that are too large, or that the real one lacks, and can choose the wrong order."], "caution": "Some of these results are doubtful; see the notes after them.", "values": {"magnetic_order": "antiferromagnetic", "kind_of_order_is_decided_in_this_method": true, "net_moment_μB_per_formula_unit": 0.0, "site_moments_μB": {"Ir": [0.52, -0.52], "O1": [0.11, -0.11]}, "with_spin_orbit": {"sizes_of_spin_moments_μB": {"Ir": 0.38}}, "without_it_on_the_same_k_points": {"sizes_of_spin_moments_μB": {"Ir": 0.54}}, "list_of_orders": [{"order": "the ground state's order (spins opposed in all of the Ir–Ir pairs at 3.52 Å)", "energy_meV_per_magnetic_atom": -14.3}, {"order": "no moments", "energy_meV_per_magnetic_atom": 0}]}, "structure": {"cell": {"a": 6.349, "c": 6.137}, "sites": [["Ga", "4a", 0, 0, 0], ["Ir", "4a", 0, 0, 0.4872], ["O", "8b", 0, 0.1948, 0.2429], ["O", "8b", 0, 0.1953, 0.7396]], "relaxed_in": "r²SCAN", "starting_structure": "a calculated one, made by putting other elements into a structure from the Materials Project or the Crystallography Open Database and relaxing it with the learned potential PET-OMat"}, "ground_state": {"method": "r²SCAN", "program": "The DFT code, and the DFT code for spin–orbit coupling, in r²SCAN's locally collinear form", "energy_above_hull_meV_per_atom": 0}, "notes_on_the_results": {"notes": ["By their coarse meshes of k-points, the list's energies can be several meV off.", "Spins are opposed in all of the Ir–Ir pairs at 3.53 Å. The spins form alternating (110) layers, 2.2 Å apart.", "This is the lowest state found from eight collinear starts. The list's distances and energies, per Ir, are from rougher runs with fewer k-points, on the structure relaxed from parallel spins. With the two compared states relaxed and with the full k-points, this state lies 18.7 meV per Ir below the state without moments.", "Spin–orbit coupling takes the ground state's density of states at the Fermi level from 0.13 to 0.23 per eV per atom.", "By the formula's charges, its Ir has four 5d electrons, and in an octahedron spin–orbit coupling usually leaves such an ion with no moment (J = 0). So the real crystal may well have no moments on Ir, and no order of them. In our tests K₂OsBr₆ and Ba₂YIrO₆ kept their moments even with the coupling, though both are really non-magnetic (Warzanowski et al., doi:10.1103/PhysRevB.108.125120, 2023; and Hammerath et al., arXiv:1707.06027, 2017).", "The run with the coupling was started afresh, and also from larger moments. The starts ended within 0.1 meV per atom of each other, and the first is given.", "With spin–orbit coupling, Ir's spin density can point many ways within each atom, and r²SCAN has no unique form for that. The run with it takes the locally collinear form, which follows the spin's direction at each point. The gap and Ir's spin can depend strongly on that choice, and on the code. The projected form, which is the DFT code's default and takes only the spin along one axis, tends to give narrower gaps, and the multicollinear form wider ones. None is known to be the most accurate.", "The integral of the spin density's size, whatever its direction, is 0.83 μB per formula unit with the coupling and 1.14 without it."]}}